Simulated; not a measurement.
{"formula": "Mg2AgSn2", "space_group": "Cmmm", "property": "electric field gradients and quadrupole couplings", "method": {"name": "r²SCAN", "program": "dft", "known_error": "In our tests on 74 crystals, 83 quadrupole couplings of various elements lay typically 10% from the measured ones, and within 25% four times in five, though small ones can be far off."}, "notes": ["The gradients are for atoms at rest. Vzz is the tensor's principal value of largest size. A coupling is the size of eQVzz/h, for the isotope's tabulated quadrupole moment Q (Stone, IAEA, INDC(NDS)-0833, 2021).", "Spin–orbit coupling is left out, which can move the gradients at and beside Sn. In our tests it moved some heavy elements' by next to nothing, and Bi's in Bi₂Se₃ by over half.", "The remaining notes are on the crystal's structure and ground state.", "r²SCAN puts grey tin, the reference for Sn, about 0.1 eV per atom too far below white tin, the metal (against the real difference in Mehl et al., arXiv:2010.07168). So a metal's formation energy can be about 0.1 eV too high for each Sn atom, as our fit to measured intermetallics also finds, with a wide scatter. That changes its energy above the hull only where elemental Sn is a competing phase."], "caution": "Some of these results are doubtful; see the notes after them.", "structure": {"cell": {"a": 3.307, "b": 21.023, "c": 3.21}, "sites": [["Mg", "4i", 0, 0.0808, 0], ["Ag", "2c", 0.5, 0, 0.5], ["Sn", "4j", 0, 0.3161, 0.5]], "relaxed_in": "r²SCAN", "starting_structure": "a calculated one from the Alexandria database"}, "values": {"sites": {"Mg": {"Vzz_1e21_V_per_m2": -0.2, "asymmetry": 0.94, "Vzz_axis": "along c", "isotope": "25Mg", "quadrupole_coupling_size_MHz": 0.95, "highest_NQR_line_MHz": 0.254}, "Ag": {"Vzz_1e21_V_per_m2": 1.68, "asymmetry": 0.74}, "Sn": {"Vzz_1e21_V_per_m2": 2.27, "asymmetry": 0.18}}}, "ground_state": {"method": "r²SCAN", "program": "dft", "energy_above_hull_meV_per_atom": 95, "magnetic_order": "none"}, "notes_on_the_results": {"notes": ["At Mg, a coarser mesh of k-points changes the gradient by 5%.", "At Ag and Sn, a coarser mesh of k-points may change the gradient by up to a quarter, or by 0.04 × 10²¹ V/m² where it is small.", "Where the asymmetry is near 1, Vzz's sign and axis say little."]}, "run_times": {"this_property": ["r²SCAN single point with electric field gradients (5 atoms, 3,600 k-points): 12 s on 16 vCPUs (AMD EPYC).", "r²SCAN single point with electric field gradients (5 atoms, 1,600 k-points): 20 s on 4 vCPUs (AMD EPYC).", "Together these used 4.5 vCPU-minutes."]}}